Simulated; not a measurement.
{"formula": "Ba3Au4Bi2", "space_group": "C2/m", "property": "Mössbauer parameters", "of": {"nucleus": "197Au"}, "method": {"name": "r²SCAN+rVV10", "program": "dft", "known_error": "Those of linear gold(I) were 11 to 38% too small, and those of square-planar gold(III) up to 1.9 mm/s off, most of all where the measured one is near zero."}, "notes": ["Spin–orbit coupling is left out, which can move the gradients at and beside Au and Bi. In our tests it moved some heavy elements' by next to nothing, and Bi's in Bi₂Se₃ by over half.", "The line was fitted to shifts from −1.47 to +2.45 mm/s, so one outside that range may be further off."], "values": {"sites": {"Au1": {"isomer_shift_mm_per_s": null, "quadrupole_splitting_mm_per_s": 4.13, "Vzz_1e21_V_per_m2": 38.9, "asymmetry": 0.09, "Vzz_axis": "at 90° to its shortest bond (to Au)"}, "Au2": {"isomer_shift_mm_per_s": null, "quadrupole_splitting_mm_per_s": 3.88, "Vzz_1e21_V_per_m2": 36.6, "asymmetry": 0.02, "Vzz_axis": "at 90° to its shortest bond (to Au)"}}}, "structure": {"cell": {"a": 12.393, "b": 4.828, "c": 9.655, "beta": 106.21}, "sites": [["Ba", "2a", 0, 0, 0], ["Ba", "4i", 0.3372, 0, 0.3286], ["Au", "4i", 0.0539, 0, 0.3948], ["Au", "4i", 0.275, 0, 0.9486], ["Bi", "4i", 0.387, 0, 0.7199]], "relaxed_in": "r²SCAN+rVV10", "starting_structure": "a calculated one from the Alexandria database"}, "ground_state": {"method": "r²SCAN+rVV10", "program": "dft", "energy_above_hull_meV_per_atom": 44, "magnetic_order": "none"}, "notes_on_the_results": {"notes": ["The parameters are for atoms at rest. Velocities are for the γ ray of 77.3 keV. The splitting has the sign of eQVzz, for the ground level's tabulated quadrupole moment Q of +547 mb (Stone, IAEA, INDC(NDS)-0833, 2021). A site's number counts its element's sites in the structure's order.", "At Au1 the isomer shift comes out as +3.94 mm/s.", "At Au2 the isomer shift comes out as +4.54 mm/s.", "By Löwdin's projections in the DFT code, Au1's d orbitals hold 9.71 electrons, and dxy + dx²−y² − (dxz + dyz)/2 − dz² is −0.05, with z along the axis of Vzz; Au2's d orbitals hold 9.73 electrons, and dxy + dx²−y² − (dxz + dyz)/2 − dz² is −0.03, with z along the axis of Vzz. These counts move charge from anions to cations, so they compare only between sites with like neighbours, and to about 0.03 electron. A positive imbalance makes Vzz more positive, but uneven p orbitals, which aren't counted, often outweigh it.", "The isomer shift is against a source in Pt, from the density at the nucleus by a straight line that is fitted to the measured shifts of 12 sites. It misses those by nearly a fifth of their range, so the shift isn't given as a value."]}, "run_times": {"this_property": ["r²SCAN+rVV10 single point with electric field gradients (9 atoms, 1,512 k-points): 86 s on 16 vCPUs (Intel Xeon).", "r²SCAN+rVV10 single point with electric field gradients on a coarser k-mesh as a check (9 atoms, 768 k-points): 68 s on 4 vCPUs (Intel Xeon).", "r²SCAN+rVV10 single point (9 atoms, 384 k-points): 25 s on 16 vCPUs (AMD EPYC).", "Together these used 34 vCPU-minutes."]}}